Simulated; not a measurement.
{"formula": "K3NbO(PO4)2", "space_group": "P2_1/c", "property": "effective masses", "method": {"name": "r²SCAN without spin–orbit coupling or phonons, as the bare bands' conductivity masses, averaged over each edge's carriers at 300 K", "program": "The DFT code and BoltzTraP2 26.3.1", "known_error": "We have no test on bands as narrow as its holes', whose masses depend strongly on the functional, and whose real carriers often hop as small polarons, while in our tests the electrons' masses of 12 semiconductors were 8% off HSE06's."}, "notes": ["A carrier's mass is the harmonic mean over directions.", "The distance to the next band is the least at one k-point, among the states within 0.1 eV of the edge.", "A density-of-states mass gives the effective density of states at 300 K, and can lie under the conductivity mass where a band isn't parabolic.", "Values are capped at 50 mₑ. A heavier mass is only rough, and the interpolation's noise can make it far too light.", "The remaining notes are on the crystal's structure and ground state.", "In a wide-gap oxide of Ti, V, Nb, Ta, Mo or W, the gap in r²SCAN is typically 0 to 15% below the measured edge of absorption, by our tests."], "values": {"electron_mass_mₑ": 2.7, "electron_masses_by_direction_mₑ": {"along a": 0.9, "along b": "over 50", "along c": "over 50"}, "electron_density_of_states_mass_mₑ": 9.7, "effective_density_of_conduction_states_at_300_K_per_cm3": 7.6e+20, "conduction_bottom_at": "Γ", "distance_to_the_next_conduction_band_eV": 0.0, "hole_mass_mₑ": 40, "hole_masses_by_direction_mₑ": {"along c": 18, "along b": "over 50", "along a": "over 50"}, "hole_density_of_states_mass_mₑ": 18, "effective_density_of_valence_states_at_300_K_per_cm3": 2e+21, "valence_top_at": "Γ", "distance_to_the_next_valence_band_eV": 0.0}, "structure": {"cell": {"a": 5.215, "b": 17.612, "c": 9.772, "beta": 89.98}, "sites": [["K", "4e", 0.2418, 0.1374, 0.0742], ["K", "4e", 0.2484, 0.0733, 0.4564], ["K", "4e", 0.2521, 0.7037, 0.0418], ["Nb", "4e", 0.2315, 0.5897, 0.6861], ["P", "4e", 0.2574, 0.2123, 0.7629], ["P", "4e", 0.2681, 0.5386, 0.3307], ["O", "4e", 0.0049, 0.18, 0.8314], ["O", "4e", 0.0718, 0.0261, 0.8611], ["O", "4e", 0.2198, 0.5804, 0.8641], ["O", "4e", 0.2245, 0.571, 0.1901], ["O", "4e", 0.2525, 0.5969, 0.4472], ["O", "4e", 0.252, 0.2009, 0.6103], ["O", "4e", 0.2917, 0.2069, 0.3096], ["O", "4e", 0.4604, 0.4989, 0.66], ["O", "4e", 0.4766, 0.162, 0.8299]], "relaxed_in": "r²SCAN", "starting_structure": "a calculated one from the Materials Project"}, "ground_state": {"method": "r²SCAN", "program": "dft", "energy_above_hull_meV_per_atom": 0, "magnetic_order": "none"}, "notes_on_the_results": {"notes": ["Electrons, whose edge lies at Γ: 0.90 mₑ along a, 1200 along b and 1700 along c, with a harmonic mean of 2.69. Their density-of-states mass, with all bands and valleys, is 9.73 mₑ. At the edge's own wavevector, the next band lies 0.01 eV higher. Among the states within 0.1 eV of the edge, that vertical distance falls to zero.", "Holes, whose edge lies at Γ: 17.8 mₑ along c, 77 along b and 190 along a, with a harmonic mean of 40.3. Their density-of-states mass, with all bands and valleys, is 18.4 mₑ. At the edge's own wavevector, the next band lies 0.04 eV lower. Among the states within 0.1 eV of the edge, that vertical distance falls to zero."]}, "run_times": {"this_property": ["r²SCAN single point with band energies, 5 runs (60 atoms, 12 k-points): from 25 s (bands at 28 k-points) to 3.5 min (bands at 320 k-points) on 16 vCPUs (AMD EPYC), summing to 9.0 min.", "BoltzTraP2, band interpolation and Boltzmann transport (60 atoms, 20 bands, 338 irreducible k-points): 6 s on 4 vCPUs (AMD EPYC).", "Together these used 2.4 vCPU-hours."]}}